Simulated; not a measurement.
{"fragment": "Al(CH3CH(CH2)CH3)3I", "formula": "AlC12H27I", "abbreviations": {"CH3CH(CH2)CH3": "isobutyl, C4H9"}, "face": "θ-CuAl₂(101)", "about": "Part of a network of reactions for the thermal atomic layer deposition of CuAl2 on itself. The slab was cut from the crystal at rev-vdW-DF2's lattice (a = 6.044, c = 4.870 Å), and is 6.3 Å thick, with its lowest 42% of atoms held and Al and Cu outermost. In rev-vdW-DF2 its surface energy is 20% above that of the lowest face that was tried, (001), at chemical potentials midway between those of the film's equilibria with its two neighbouring solids. In rev-vdW-DF2's tests of this slab with Cl, CO and an adatom, a finer k-mesh than the energies' moved an energy of adsorption by up to 0.03 eV (2.5%), a wider cell (where the site was the same) by 0.01 eV (1.1%), and more held layers by 0.11 eV (10.4%), where the percentages are of those energies' mean size. By rev-vdW-DF2's static energies this ending would take up more Al even at the film's Al-poor limit, so a lone fragment here binds to a face that would probably be partly covered. The film is taken to be this form of the crystal, though it may grow in another, or be amorphous.", "method": "Plane-wave PAW DFT. rev-vdW-DF2 made the structures and vibrations, from starts that learned potentials proposed, and r²SCAN+rVV10, optB88-vdW and RPBE are single points on those structures. optB88-vdW is close kin to rev-vdW-DF2, so their agreement shows little, and RPBE has no dispersion, so it binds large fragments too weakly. A star marks what is adsorbed. Each fragment is alone in its cell on a clean face, where a film that grows is crowded and rough. Energies are electronic, with no zero-point energy unless they say so. The slab is Al64Cu32, with its lowest 40 atoms held, in a cell of 1.88 nm² by 25 Å, with a dipole correction. Its k-mesh is 2×2 shifted for structures and 2×2 shifted for energies, which are extrapolated from a Gaussian smearing of 0.2 eV. Each energy had a search for lower electronic states. rev-vdW-DF2's also tested for a magnet, and the other methods have spin only where it found one. Free molecules and solids were relaxed in rev-vdW-DF2 too, in cells and meshes of their own, and each method has one cutoff for them and the slab. Atoms count as bonded within 1.22 times the sum of their covalent radii plus 0.1 Å, and hollows of different stacking aren't told apart. Wavenumbers are with the slab held still, so by the reduced mass the stretch of a bond to one of its atoms is too low, by up to about half where that atom is much the lighter.", "search": "The learned potential PET-MAD relaxed 112 starts, which were made by docking it at random sites. It then tried 96 changes to the lowest. Another learned potential relaxed 144 more starts. DFT relaxed 4 of the proposed structures.", "known_errors": ["Against 9 binding energies of H, O and small molecules on Ru, Rh and Ir, derived from measurements, the mean absolute error was 0.33 eV (29% of the mean size) in rev-vdW-DF2, 0.49 (43%) in r²SCAN+rVV10, 0.33 (29%) in optB88-vdW and 0.29 (25%) in RPBE. In rev-vdW-DF2, all of them were too strong. RPBE's error is mostly that of NH₃ and two alkanes, which it binds too weakly or not at all. In rev-vdW-DF2, 7 differences between them of over 0.2 eV (0.61 on average) were 25% off, and 100% had the right sign. So rev-vdW-DF2 missed our pass mark (0.2 eV and 25%, with differences under 50% off and 85% right in sign). Trends between faces are barely tested. No measured case had a halogen, a precursor or a large ligand, or was on Mo or a compound.", "In all 26 whole reactions that were checked against tabulated enthalpies (of metal halides, carbonyls and RuO₄), all four methods put the way from the gaseous precursor to the film too far uphill, by a mean 1.6 to 1.9 eV a molecule (47% to 57% of the mean size). Their spread doesn't show this error, and how it's shared among the steps is unknown.", "A random 75 early fragments were searched again, about three times as hard and from another seed. In rev-vdW-DF2 that found a state over 0.1 eV lower (3% of a mean formation energy) in 6 of them, by at most 0.8 eV. The larger ones among them had had about 50 to 65 starts on PET-MAD, where later ones have 112."], "first_starts_that_became_something_else_on_PET-MAD": {"Al(CH3CH(CH2)CH3)2I* + CH3CH(CH2)CH3*": 20, "Al(CH3CH(CH2)CH3)3* + I*": 14, "Al(CH3CH(CH2)CH3)2* + CH3CH(CH2)CH3* + I*": 11}, "formation_energy_eV": {"reaction": "Al(solid) + 12 CH4(g) + HI(g) → Al(CH3CH(CH2)CH3)3I* + 11 H2(g)", "rev-vdW-DF2": 5.2, "r²SCAN+rVV10": 5.97, "optB88-vdW": 4.72, "RPBE": 8.87, "range": "4.15 eV, 67% of their mean size (1.25 eV without RPBE)", "signs": "agree"}, "in_rev-vdW-DF2": {"bonded": "I to 1 Al and 1 Cu", "bonds_to_the_slab_Å": {"I41–Al(s)": [2.72], "I41–Cu(s)": [2.8]}, "own_bonds_Å": {"Al1–C2": 1.99, "C2–C5": 1.54, "C5–C7": 1.53, "C5–C11": 1.53, "Al1–C15": 2.02, "C15–C18": 1.54, "C18–C20": 1.53, "C18–C24": 1.53, "Al1–C28": 1.99, "C28–C31": 1.54, "C31–C33": 1.53, "C31–C37": 1.53, "Al1–I41": 2.98}, "bader_charge_e": -0.74, "bader_charges_e": {"Al1": 2.21, "C2": -0.67, "C5": 0.09, "C7": 0.02, "C11": 0.01, "C15": -0.68, "C18": 0.07, "C20": 0.02, "C24": 0.02, "C28": -0.67, "C31": 0.09, "C33": 0.03, "C37": 0.02, "I41": -0.6}, "work_function_eV": {"clean": 4.58, "with_it": 4.57}, "d_band_centre_of_the_bonded_atoms_when_clean_eV": -3.3, "largest_move_of_a_slab_atom_Å": 0.19, "wavenumbers_cm-1": "25 33 35 41 45 47 55 59 63 69 76 84 95 98 105 120 133 150 165 193 225 237 245 250 255 273 274 298 342 350 369 376 386 401 422 446 540 596 608 628 666 721 783 805 808 893 894 895 928 930 938 939 940 947 948 990 996 1002 1048 1058 1120 1143 1145 1162 1164 1165 1174 1185 1193 1290 1295 1302 1303 1307 1310 1340 1340 1350 1357 1361 1362 1377 1385 1389 1422 1426 1429 1433 1435 1436 1444 1445 1447 1448 1451 1457 2679 2828 2834 2865 2870 2888 2889 2909 2915 2916 2917 2917 2920 2924 2927 2972 2975 2980 2981 2984 2987 2989 2994 2997 2998 3000 3006", "structure_Å": "Al1 0.00 0.00 3.96; C2 0.82 -1.66 4.69; H3 1.72 -1.32 5.23; H4 0.15 -2.04 5.50; C5 1.20 -2.85 3.78; H6 1.71 -2.46 2.88; C7 2.18 -3.80 4.47; H8 1.73 -4.24 5.38; H9 2.47 -4.63 3.81; H10 3.10 -3.27 4.78; C11 -0.03 -3.63 3.30; H12 0.27 -4.47 2.66; H13 -0.72 -3.00 2.73; H14 -0.59 -4.04 4.16; C15 -1.45 -0.13 2.56; H16 -1.17 -1.01 1.95; H17 -1.30 0.78 1.93; C18 -2.92 -0.23 3.02; H19 -3.58 -0.38 2.13; C20 -3.41 1.06 3.68; H21 -2.84 1.28 4.60; H22 -3.28 1.93 3.00; H23 -4.47 0.99 3.94; C24 -3.15 -1.45 3.91; H25 -2.87 -2.38 3.40; H26 -4.21 -1.52 4.20; H27 -2.56 -1.38 4.84; C28 0.18 1.65 5.06; H29 -0.78 1.78 5.60; H30 0.92 1.41 5.85; C31 0.57 3.00 4.43; H32 1.55 2.89 3.92; C33 0.73 4.09 5.49; H34 1.48 3.80 6.25; H35 1.06 5.05 5.05; H36 -0.22 4.27 6.01; C37 -0.44 3.46 3.37; H38 -0.14 4.43 2.93; H39 -1.44 3.58 3.80; H40 -0.52 2.74 2.54; I41 2.35 0.47 2.18; Cu(s) 2.02 -0.81 -0.28; Al(s) 2.04 1.89 -0.11"}, "run_times": ["a search for a fragment's poses with the learned potential PET-MAD (137 atoms): 1,539 s on 16 vCPUs (AMD EPYC).", "relaxations with a learned potential, and not DFT (137 atoms): 48 s on one shared H100.", "rev-vdW-DF2 relaxation of a slab, 5 runs (96 to 137 atoms): 142 to 669 s each on 16 vCPUs (Intel Xeon).", "rev-vdW-DF2 single point on a slab, with a search for lower electronic states, 3 runs (96 to 137 atoms): 40 to 329 s each on 16 vCPUs (Intel Xeon).", "r²SCAN+rVV10 single point on a slab, with a search for lower electronic states, 2 runs (96 to 137 atoms): 136 to 143 s each on 16 vCPUs (AMD EPYC, Intel Xeon).", "optB88-vdW single point on a slab, with a search for lower electronic states, 2 runs (96 to 137 atoms): 31 to 52 s each on 16 vCPUs (AMD EPYC).", "RPBE single point on a slab, with a search for lower electronic states, 2 runs (96 to 137 atoms): 27 to 43 s each on 16 vCPUs (AMD EPYC).", "rev-vdW-DF2 force constants of an adsorbate by finite differences in the DFT code, 7 runs (137 atoms): 764 to 1,918 s each on 16 vCPUs (AMD EPYC, Intel Xeon)."]}